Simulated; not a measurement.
{"title": "Solution and diffusion of N in amorphous Ti₃₇Al₂₇C₃₆", "host": "amorphous Ti₃₇Al₂₇C₃₆", "guest": "N", "method": "Plane-wave PAW DFT in VASP 6.6.1, as means over periodic cells of 100 to 120 atoms that learned potentials quenched. The learned potential PET-MAD-S 1.6 mapped the guest's sites and hops. r²SCAN chose among them, and relaxed the lowest site and the highest saddle. PBEsol and RPBE are single points on those structures, scaled to their own volumes of the host, and may themselves prefer others. The searches, relaxations and vibrations used 400 eV, the k-point (¼, ¼, ¼), Gaussian smearing of 0.15 eV and, for most elements, cheaper PAW files. The final single points used 500 eV, a shifted 2×2×2 mesh and smearing of 0.1 eV, extrapolated to none, with the files C_GW_new, N_GW_new, Al, Ti_sv. Atoms were moved without spin. r²SCAN's final run was repeated from starting moments for the glass alone, and for another structure if that or a rough test of its own gained over 0.01 eV. The lower counts, and the other methods have no spin. r²SCAN favours moments, so a few μB in a cell needn't mean that the real glass is magnetic. The potential's own forces on the glass alone were subtracted from it, and we added weak springs against the glass's rearrangements, which it puts too low. Sites and tops were ranked by DFT's single points, less the potential's estimate of their further relaxation, and it also chose the steps of DFT's relaxations. The highest saddle was converged on DFT's forces, has a negative curvature along its mode, and was relaxed to both sides. The energies of the other sites and tops are r²SCAN's single points at structures that the potential relaxed, and so are too high, and can lie over the converged saddle. The chain's neighbours and jumps are all the potential's, and its sample of places is spread evenly over the potential's ranking.", "lab_check": "This sort of case hasn't been checked against measurements. For H in metallic glasses, the same calculation mostly gave barriers that were too high, by 30 to 80%, and too low a D.", "known_errors": "Six cells with H, O or F were repeated in r²SCAN in four ways: on a 3×3×3 mesh, at 600 eV with more exact PAW files, relaxed on the final settings, and in a second program (our DFT code). The activation energy of diffusion moved by at most 0.08 eV or 6%, and the solution energy by at most 0.03 eV or 14% for H, and 0.11 eV or 3% for O and F. The search can err by more. A harder map, from another seed, changed neither energy in three cells with H. In six with O or F it left the solution energy alone, and changed the activation energy by −7 to +3%, or once by −13% through a fall of the glass's own. In three with Cl it moved the solution energy by −0.9 to +0.2 eV (up to 70%), and the activation energy by −8 to +39%. Relaxing four more sites in DFT gave a lower total energy in 2 of 12 cells with O or F, by 8 and 24% of the activation energy, perhaps through falls of the glass's own. No other guest had these tests. They came before a further search, with the guest in each host atom's place, which a cell names if it had it. Between the cells of one glass, the activation energy of diffusion has a standard deviation of about 15%. The solution energy's is 0.06 eV for H in alloys and 0.2 eV in nitrides and carbides (of a typical 0.4 eV), 0.2 to 0.3 eV for N, O and F (about 10%), 0.3 to 0.4 eV for B, C and Cl (35 to 50%), and 0.2, 0.45 and 0.7 eV for He, S and Ar (about 20%). Br's is 0.7 eV, as large as its typical value. A smaller difference between two hosts may be chance.", "the_host": {"cells": "3 periodic cells with no surface, chosen from four or five for a low energy and no strong Bragg peak, though so small a cell can be partly ordered or demixed. Learned potentials quenched them from the melt (NEP89, under 1 GPa, at about 8 and 10 K/ps; PET-MAD-S 1.6 at about 200 K/ps). The learned PET-MAD-S 1.6 annealed each briefly and kept whichever of 550 or more local disturbances, swaps of unlike atoms among them, lowered it, and r²SCAN relaxed it to about zero stress, in our DFT code, which also gave its density and modulus. Such a glass can still settle further, and a deposited film can be more porous, less pure or crystalline.", "atoms_in_a_cell": {"Al": 30, "C": 40, "Ti": 40}, "density_g_cm3": 3.9, "rough_bulk_modulus_GPa": 140}, "definitions": "The guest is one added, neutral atom in a cell of fixed size. No atom is taken out, so a slow reaction with the film could end lower. Its solution energy is that of the lowest site found, over the glass and one atom's share of N₂ gas, in the same method. The activation energy of permeation is that of the highest saddle on the lowest chain of hops found that repeats without end, in whichever direction is easiest, from the same zero, and can be negative. That of diffusion is the difference of the two. Both are for a dilute guest that has found the lowest site, with no pores, surfaces or other guests, and none of the three includes vibrations. A chain restores the glass once in each period, so any easier way that leaves it changed, as by trading places with its atoms, is missed. Sites at which the potential shows that the glass has had a fall of its own aren't used. Where DFT still finds that the glass's moves at the site or the saddle lower it without the guest, that energy counts from the lower glass. The guest's own damage can hide such a fall, and none is taken out of the total energies of the chain and the other places. Vibrations are the guest's own, harmonic, with the host held, and at the saddle the two highest count. All three can be real there, since the unstable mode also moves the host. A zero-point term is to be added to its energy. D can be off by several orders of magnitude, and by most when cold. It's the chain's mean squared jump times the quantum harmonic rate from the lowest site over the highest saddle, with no tunnelling, no other sites filled and no other saddles. Its mean over the cells is geometric. A partial volume comes from the rise in pressure and the host's rough bulk modulus, and so does the estimated change at a relaxed volume, which isn't included in any value. Neighbours are at most 15% farther than the nearest atom, or 28% once each distance is divided by the sum of the two covalent radii. atoms_near gives the x, y and z from the guest, in Å, of the atoms within 3.4 Å. Charges are Bader's.", "means_over_the_cells": {"solution_energy_eV": {"r²SCAN": -2.42, "PBEsol": -2.43, "RPBE": -1.7}, "activation_energy_of_permeation_eV": {"r²SCAN": -0.61, "PBEsol": -0.57, "RPBE": -0.05}, "activation_energy_of_diffusion_eV": {"r²SCAN": 1.81, "PBEsol": 1.86, "RPBE": 1.64}, "zero-point_terms_eV": {"r²SCAN": {"solution_energy": 0.01, "activation_energy_of_permeation": 0.0, "activation_energy_of_diffusion": -0.02}}, "log10_of_D_in_m²_per_s": {"25 °C": {"r²SCAN": -37.2, "PBEsol": -38.0, "RPBE": -34.3, "spread": 3.7}, "100 °C": {"r²SCAN": -31.0, "PBEsol": -31.7, "RPBE": -28.7, "spread": 2.9}, "400 °C": {"r²SCAN": -20.1, "PBEsol": -20.5, "RPBE": -18.8, "spread": 1.6}}, "log10_of_the_ideal_gas's_pressure_in_bar_that_half_fills_the_lowest_site": {"25 °C": {"r²SCAN": -73.1, "PBEsol": -73.5, "RPBE": -48.6, "spread": 24.9}, "100 °C": {"r²SCAN": -56.6, "PBEsol": -56.9, "RPBE": -37.0, "spread": 19.9}, "400 °C": {"r²SCAN": -27.4, "PBEsol": -27.6, "RPBE": -16.6, "spread": 11.0}}}, "methods_agree_on_the_sign_of": {"solution_energy": true, "activation_energy_of_permeation": true}, "methods'_spread_as_a_%_of_the_activation_energy_of_diffusion": 12, "by_cell": {"cell 1": {"search": "On the potential, 220 starts, 100 shakes of the lower sites and 520 rough paths gave sites at 155 places over 1 Å apart, and 37 saddles. No saddles were found to join 15 of the paths that were refined, which count by their highest points. Of its 226 minima, 2 weren't used, as the glass there had made a move that, on the potential, also lowers it without the guest. In its further search for the lowest site, 1166 starts had the guest in a host atom's place, and that atom in a hole beside it.", "solution_energy_eV": {"r²SCAN": -2.55, "PBEsol": -2.55, "RPBE": -1.81}, "activation_energy_of_permeation_eV": {"r²SCAN": -0.56, "PBEsol": -0.5, "RPBE": 0.01}, "activation_energy_of_diffusion_eV": {"r²SCAN": 1.99, "PBEsol": 2.06, "RPBE": 1.82}, "r²SCAN": {"lowest_site": {"neighbours_Å": "Al 1.95, Ti 2.04, Ti 2.07, Ti 2.16, Ti 2.23, Ti 2.50", "charge_e": -1.96, "cell's_moment_μB": {"with_the_guest": 0.0, "glass_alone": 0.0}, "wavenumbers_per_cm": "400, 467, 550", "partial_volume_Å³": 2.8, "estimated_change_at_a_relaxed_volume_eV": 0.0, "host's_largest_move_Å": "C 1.19", "without_the_guest": "the glass relaxes to another state, at -0.18 eV on the searches' settings", "atoms_near": "Al -1.56 -0.55 1.05; Ti -1.25 0.25 -1.59; Ti 1.85 -0.42 0.83; Ti 0.47 2.10 -0.19; Ti 0.12 -2.17 -0.48; Ti 1.58 0.18 -1.92; C 2.53 1.15 -0.16; C -0.08 -1.18 -2.70; C -0.15 1.84 -2.30; C 2.34 -1.70 -0.82; Al 0.34 1.21 2.76; C -1.27 -0.05 2.95; C -3.28 0.17 0.34"}, "highest_saddle": {"neighbours_Å": "Al 1.84, Ti 2.01, Al 2.08, Ti 2.47", "charge_e": -2.16, "cell's_moment_μB": {"with_the_guest": 0.0, "glass_alone": 0.0}, "wavenumbers_per_cm": "39, 466, 629", "partial_volume_Å³": 5.0, "estimated_change_at_a_relaxed_volume_eV": -0.01, "host's_largest_move_Å": "C 0.32", "without_the_guest": "the glass relaxes back", "atoms_near": "Al -1.31 0.01 -1.29; Ti 0.32 1.99 -0.09; Al 1.65 -0.72 1.03; Al -0.16 -2.16 -0.58; Ti 1.82 0.21 -1.66; C 2.36 1.03 0.19; C 0.09 -2.24 1.37; Ti -0.42 0.67 2.54; Ti -2.48 -1.08 0.94; C -2.19 -1.80 -1.01; C 0.29 2.57 1.88; C 1.20 2.22 -2.02"}, "total_energies_over_the_lowest_site's_on_the_searches'_settings_eV": {"an_even_sample_of_the_places": [["4 Ti", 1.23], ["3 Al, 1 Ti", 1.66], ["2 Al, 2 Ti", 2.17], ["1 Al, 1 C, 4 Ti", 2.18], ["1 Al, 1 C, 3 Ti", 2.63], ["1 Al, 1 C, 3 Ti", 2.7], ["2 Al, 1 C, 3 Ti", 3.15], ["1 Al, 1 C, 2 Ti", 3.07], ["2 Al, 1 C, 2 Ti", 3.83], ["2 Al, 2 C, 1 Ti", 4.95]], "one_period_of_the_chain": [{"from": "2 Al, 3 Ti", "site_eV": 0.86, "jump_Å": 2.5, "through": "2 Al, 2 Ti", "converged_saddle_eV": 2.24}, {"from": "2 Al, 4 Ti", "site_eV": 1.41, "jump_Å": 2.2, "through": "2 Al, 2 Ti", "top_eV": 1.46}, {"from": "1 Al, 5 Ti", "site_eV": 0.63, "jump_Å": 1.5, "through": "1 Al, 2 Ti", "top_eV": 1.57}, {"from": "1 Al, 3 Ti", "site_eV": 1.62, "jump_Å": 2.4, "through": "1 Al, 3 Ti", "rough_path's_top_eV": 1.95}, {"from": "2 Al, 3 Ti", "site_eV": 1.38, "jump_Å": 2.7, "through": "2 Al, 1 Ti", "rough_path's_top_eV": 2.17}, {"from": "2 Al, 3 Ti", "site_eV": 1.23, "jump_Å": 0.2, "through": "2 Al, 3 Ti", "top_eV": 1.72}, {"from": "1 Al, 2 Ti", "site_eV": 1.82, "jump_Å": 1.6, "through": "1 Al, 2 Ti", "top_eV": 1.73}, {"from": "2 Al, 3 Ti", "site_eV": 1.71, "jump_Å": 2.5, "through": "1 Al, 3 Ti", "rough_path's_top_eV": 1.86}, {"from": "2 Al, 3 Ti", "site_eV": 1.51, "jump_Å": 0.2, "through": "2 Al, 3 Ti", "top_eV": 1.63}, {"from": "2 Al, 2 Ti", "site_eV": 1.66, "jump_Å": 0.1, "through": "2 Al, 3 Ti", "top_eV": 1.74}, {"from": "2 Al, 3 Ti", "site_eV": 1.56, "jump_Å": 2.5, "through": "3 Al, 2 Ti", "rough_path's_top_eV": 2.06}, {"from": "3 Al, 2 Ti", "site_eV": 1.9, "jump_Å": 1.8, "through": "2 Al, 1 Ti", "top_eV": 2.29}, {"from": "3 Al, 2 Ti", "site_eV": 1.27, "jump_Å": 2.1, "through": "1 Al, 2 Ti", "top_eV": 2.2}, {"from": "2 Al, 4 Ti", "site_eV": 1.67, "jump_Å": 1.4, "saddle": "none on the potential"}]}}}, "cell 2": {"search": "On the potential, 220 starts, 100 shakes of the lower sites and 377 rough paths gave sites at 164 places over 1 Å apart, and 63 saddles. No saddles were found to join 9 of the paths that were refined, which count by their highest points. In its further search for the lowest site, 1148 starts had the guest in a host atom's place, and that atom in a hole beside it.", "solution_energy_eV": {"r²SCAN": -2.09, "PBEsol": -2.28, "RPBE": -1.48}, "activation_energy_of_permeation_eV": {"r²SCAN": -0.49, "PBEsol": -0.59, "RPBE": 0.0}, "activation_energy_of_diffusion_eV": {"r²SCAN": 1.6, "PBEsol": 1.68, "RPBE": 1.47}, "r²SCAN": {"lowest_site": {"neighbours_Å": "Al 2.06, Ti 2.06, Ti 2.09, Ti 2.09, Ti 2.10, Ti 2.14", "charge_e": -1.95, "cell's_moment_μB": {"with_the_guest": 0.0, "glass_alone": 0.0}, "wavenumbers_per_cm": "430, 545, 569", "partial_volume_Å³": 4.5, "estimated_change_at_a_relaxed_volume_eV": -0.01, "host's_largest_move_Å": "C 2.96", "without_the_guest": "the glass relaxes to another state, at +0.74 eV on the searches' settings", "atoms_near": "Al 1.64 1.23 0.14; Ti 0.81 -1.54 1.10; Ti -1.00 0.72 1.68; Ti 0.78 -0.82 -1.77; Ti -0.70 1.68 -1.05; Ti -1.75 -0.99 -0.74; C 1.63 1.20 -1.86; C 0.08 -0.54 2.84; C -0.26 -2.81 -0.75; C 1.13 -2.65 -0.80; C -1.51 2.57 0.68"}, "highest_saddle": {"neighbours_Å": "Al 1.81, Al 1.85, Al 1.93, Ti 2.41", "charge_e": -2.49, "cell's_moment_μB": {"with_the_guest": 0.0, "glass_alone": 0.0}, "wavenumbers_per_cm": "207i, 452, 790", "partial_volume_Å³": 6.3, "estimated_change_at_a_relaxed_volume_eV": -0.02, "host's_largest_move_Å": "Al 0.47", "without_the_guest": "the glass relaxes back", "atoms_near": "Al -0.95 -1.32 -0.79; Al 1.35 0.72 1.03; Al -1.14 1.52 -0.37; Al -0.76 -0.87 2.07; Ti 1.45 -1.89 0.36; Al 1.23 1.24 -1.74; C 1.17 -0.79 2.46; Al -3.10 0.23 0.95"}, "total_energies_over_the_lowest_site's_on_the_searches'_settings_eV": {"an_even_sample_of_the_places": [["2 Al, 3 Ti", 0.8], ["3 Al, 2 Ti", 1.07], ["4 Al, 1 Ti", 1.36], ["4 Al", 1.31], ["5 Ti", 2.29], ["1 Al, 1 C, 3 Ti", 2.69], ["1 Al, 1 C, 4 Ti", 2.59], ["1 Al, 1 C, 3 Ti", 2.51], ["1 C, 3 Ti", 3.54], ["2 C, 3 Ti", 4.15]], "one_period_of_the_chain": [{"from": "4 Al, 1 Ti", "site_eV": 1.36, "jump_Å": 2.1, "through": "3 Al", "converged_saddle_eV": 1.72}, {"from": "4 Al", "site_eV": 1.35, "jump_Å": 0.2, "through": "4 Al", "top_eV": 1.29}, {"from": "4 Al", "site_eV": 1.19, "jump_Å": 0.1, "through": "4 Al", "rough_path's_top_eV": 1.23}, {"from": "4 Al", "site_eV": 1.35, "jump_Å": 1.3, "through": "5 Al", "top_eV": 1.85}, {"from": "5 Al", "site_eV": 1.56, "jump_Å": 2.3, "through": "5 Al", "rough_path's_top_eV": 1.62}, {"from": "4 Al, 1 Ti", "site_eV": 1.1, "jump_Å": 2.4, "through": "4 Al, 1 Ti", "rough_path's_top_eV": 1.46}, {"from": "4 Al", "site_eV": 0.74, "jump_Å": 0.1, "saddle": "none on the potential"}, {"from": "4 Al", "site_eV": 0.6, "jump_Å": 1.0, "through": "4 Al", "top_eV": 1.0}, {"from": "4 Al", "site_eV": 0.84, "jump_Å": 1.5, "through": "4 Al", "top_eV": 1.27}, {"from": "5 Al", "site_eV": 1.19, "jump_Å": 1.6, "through": "4 Al, 1 Ti", "top_eV": 1.23}, {"from": "3 Al, 1 Ti", "site_eV": 0.77, "jump_Å": 1.7, "through": "2 Al, 1 Ti", "top_eV": 1.2}, {"from": "2 Al, 2 Ti", "site_eV": 1.01, "jump_Å": 1.9, "through": "2 Al, 2 Ti", "top_eV": 1.15}, {"from": "3 Al, 2 Ti", "site_eV": 0.9, "jump_Å": 2.2, "through": "3 Al, 1 Ti", "top_eV": 1.29}, {"from": "4 Al", "site_eV": 0.77, "jump_Å": 0.0, "through": "4 Al", "top_eV": 0.8}, {"from": "4 Al", "site_eV": 0.93, "jump_Å": 2.0, "through": "4 Al", "top_eV": 1.74}, {"from": "2 Al, 2 Ti", "site_eV": 0.88, "jump_Å": 2.0, "through": "2 Al, 3 Ti", "top_eV": 1.63}, {"from": "4 Al, 2 Ti", "site_eV": 0.65, "jump_Å": 1.2, "through": "3 Al, 1 Ti", "top_eV": 1.36}]}}}, "cell 3": {"search": "On the potential, 220 starts, 100 shakes of the lower sites and 159 rough paths gave sites at 156 places over 1 Å apart, and 12 saddles. In its further search for the lowest site, 1138 starts had the guest in a host atom's place, and that atom in a hole beside it.", "solution_energy_eV": {"r²SCAN": -2.62, "PBEsol": -2.46, "RPBE": -1.8}, "activation_energy_of_permeation_eV": {"r²SCAN": -0.77, "PBEsol": -0.62, "RPBE": -0.16}, "activation_energy_of_diffusion_eV": {"r²SCAN": 1.85, "PBEsol": 1.84, "RPBE": 1.63}, "r²SCAN": {"lowest_site": {"neighbours_Å": "Al 1.93, Ti 2.08, Ti 2.10, Ti 2.17, Ti 2.24, Ti 2.25", "charge_e": -2.02, "cell's_moment_μB": {"with_the_guest": 0.0, "glass_alone": 0.0}, "wavenumbers_per_cm": "408, 498, 561", "partial_volume_Å³": 2.4, "estimated_change_at_a_relaxed_volume_eV": 0.0, "host's_largest_move_Å": "Ti 1.20", "without_the_guest": "the glass relaxes to another state, at +0.49 eV on the searches' settings", "atoms_near": "Al 1.25 -1.09 -0.99; Ti -1.06 1.42 1.09; Ti -1.06 0.49 -1.74; Ti 1.00 -0.80 1.74; Ti 1.48 1.60 -0.52; Ti -1.73 -1.38 0.39; C -2.26 1.80 -0.78; C 2.45 0.88 1.52; C -0.97 -1.08 2.66; C -2.40 -1.25 -1.61; C 2.33 -2.24 0.45; C 0.43 3.25 0.49; Al 0.59 -3.33 0.24"}, "highest_saddle": {"neighbours_Å": "Al 1.81, Ti 1.89, Al 1.89", "charge_e": -2.08, "cell's_moment_μB": {"with_the_guest": 0.0, "glass_alone": 0.0}, "wavenumbers_per_cm": "130i, 467, 758", "partial_volume_Å³": 6.2, "estimated_change_at_a_relaxed_volume_eV": -0.01, "host's_largest_move_Å": "Al 0.40", "without_the_guest": "the glass relaxes back", "atoms_near": "Al -1.81 -0.12 0.12; Ti 1.49 1.08 -0.44; Al 0.67 -1.19 1.31; Al 0.42 2.07 1.81; Ti -0.72 0.94 -2.53; Al -1.08 -2.58 -0.51; Ti -1.33 2.53 -0.23; C 0.37 2.51 -1.65; C -2.55 1.06 -1.32; C 0.67 -0.55 -3.14; C 2.30 2.23 1.08"}, "total_energies_over_the_lowest_site's_on_the_searches'_settings_eV": {"an_even_sample_of_the_places": [["3 Al, 2 Ti", 1.07], ["4 Al, 2 Ti", 1.25], ["1 C, 5 Ti", 2.29], ["3 Al, 3 Ti", 2.28], ["2 Al, 1 C, 1 Ti", 2.91], ["1 Al, 1 C, 3 Ti", 2.78], ["2 Al, 1 C, 2 Ti", 3.04], ["2 Al, 1 C, 3 Ti", 3.28], ["2 C, 2 Ti", 3.84], ["2 Al, 2 C, 2 Ti", 4.76]], "one_period_of_the_chain": [{"from": "3 Al, 2 Ti", "site_eV": 0.76, "jump_Å": 1.8, "through": "2 Al, 1 Ti", "converged_saddle_eV": 1.87}, {"from": "3 Al, 1 Ti", "site_eV": 1.53, "jump_Å": 1.8, "through": "3 Al, 2 Ti", "top_eV": 1.9}, {"from": "3 Al, 1 Ti", "site_eV": 1.56, "jump_Å": 1.8, "through": "2 Al, 1 Ti", "top_eV": 1.84}, {"from": "3 Al, 1 Ti", "site_eV": 1.36, "jump_Å": 0.6, "saddle": "none on the potential"}, {"from": "4 Al, 1 Ti", "site_eV": 1.31, "jump_Å": 1.7, "through": "3 Al, 1 Ti", "top_eV": 1.54}, {"from": "4 Al", "site_eV": 0.4, "jump_Å": 1.2, "through": "3 Al", "top_eV": 1.18}, {"from": "4 Al", "site_eV": 1.11, "jump_Å": 1.7, "through": "3 Al", "top_eV": 1.72}, {"from": "4 Al, 1 Ti", "site_eV": 1.21, "jump_Å": 0.1, "through": "4 Al, 1 Ti", "top_eV": 1.29}, {"from": "4 Al, 1 Ti", "site_eV": 1.3, "jump_Å": 1.7, "through": "3 Al", "top_eV": 1.65}, {"from": "3 Al, 1 Ti", "site_eV": 0.67, "jump_Å": 1.9, "through": "2 Al, 1 Ti", "converged_saddle_eV": 1.86}, {"from": "3 Al, 2 Ti", "site_eV": 0.81, "jump_Å": 1.4, "through": "1 Al, 2 Ti", "top_eV": 1.44}, {"from": "1 Al, 3 Ti", "site_eV": 1.38, "jump_Å": 1.3, "through": "2 Al, 2 Ti", "top_eV": 1.22}]}}}}, "doubts": ["Some of these results are doubtful; see the notes after them."], "notes_on_the_results": {"doubts": ["In cell 1, some or all of the glass's moves at the lowest site lead, without the guest, to a state 0.27 eV lower in r²SCAN. That energy counts from the lower glass, and the values that rest on it are unsure by as much.", "In cell 1, the guest at another site set off a fall of the glass's own, of 0.39 eV in r²SCAN on the searches' settings, so this cell isn't fully settled. Counted from that lower glass, the site was less deep. That glass's own saddles weren't calculated, so the activation energies are unsure by about as much as the fall.", "In cell 2, at the lowest site one of the host's C atoms has moved 3.0 Å, to another place. The search can miss lower sites of that sort, and the way to this one wasn't calculated."]}, "run_times": ["r²SCAN relaxation of the glass alone, in VASP, 3 runs (110 atoms): 512 to 672 s each on 16 vCPUs (AMD EPYC, Intel Xeon).", "a map of the guest's sites and hops on the learned potential PET-MAD-S 1.6, 3 runs (111 atoms): 2,198 to 5,176 s each on 32 vCPUs (AMD EPYC).", "r²SCAN single points, relaxations and vibrations at the guest's sites, in VASP, 6 runs (111 atoms): 1,057 to 4,047 s each on 32 vCPUs (AMD EPYC, Intel Xeon).", "final r²SCAN single point without spin, in VASP, 11 runs (110 to 111 atoms): 590 to 1,348 s each on 32 vCPUs (AMD EPYC, Intel Xeon).", "final r²SCAN single point with spin, in VASP, 3 runs (110 atoms): 1,358 to 2,277 s each on 32 vCPUs (AMD EPYC, Intel Xeon).", "r²SCAN single points with and without spin, in VASP, 8 runs (110 to 111 atoms): 452 to 638 s each on 16 vCPUs (AMD EPYC, Intel Xeon).", "final PBEsol single point without spin, in VASP, 11 runs (110 to 111 atoms): 258 to 577 s each on 32 vCPUs (AMD EPYC, Intel Xeon).", "final RPBE single point without spin, in VASP, 11 runs (110 to 111 atoms): 281 to 660 s each on 32 vCPUs (AMD EPYC, Intel Xeon).", "r²SCAN relaxation of the glass with its guest taken out, in VASP, 20 runs (110 atoms): 462 to 1,867 s each on 16 vCPUs (AMD EPYC, Intel Xeon).", "r²SCAN single points, saddles and vibrations along the guest's chains of hops, in VASP, 3 runs (111 atoms): 5,858 to 8,643 s each on 32 vCPUs (AMD EPYC, Intel Xeon).", "the guest in the host's atoms' places, on the learned potential PET-MAD-S 1.6, 3 runs (111 atoms): 1,231 to 1,566 s each on 32 vCPUs (Intel Xeon).", "r²SCAN single points of the guest's gas or crystal, in VASP (2 atoms): 238 s on 16 vCPUs (Intel Xeon).", "PBEsol single points of the guest's gas or crystal, in VASP (2 atoms): 214 s on 16 vCPUs (AMD EPYC).", "RPBE single points of the guest's gas or crystal, in VASP (2 atoms): 328 s on 16 vCPUs (AMD EPYC)."]}